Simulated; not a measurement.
{"formula": "Rb2PuF5", "space_group": "Pnma", "property": "Bader charges", "method": {"name": "r²SCAN+U (U = 1 eV on Pu), with Bader's analysis of the density", "program": "our DFT code", "known_error": "In our tests on over 100 crystals, our DFT code's and VASP's mean charges of an element differed by 0.01 e in the median, and by about 0.3 e at most, in perchlorates, where our DFT code's match a calculation with all the electrons."}, "notes": ["A Bader charge is not an oxidation state: in a salt it's usually smaller, and in an alloy it also counts how the atoms share the space.", "Our own script averages the atoms' charges, and gives any maximum of the density on a bond between two like atoms of a non-metal or metalloid to those atoms.", "The values leave out spin–orbit coupling.", "The remaining notes are on the crystal's structure and ground state.", "With spin–orbit coupling a gap in r²SCAN+U is usually too narrow, so it needn't be nearer the real one than the gap without.", "r²SCAN+U can choose the wrong magnetic order, or give one to a crystal that really has none."], "caution": "The crystal's structure or ground state is in some doubt; see the notes after the results.", "structure": {"cell": {"a": 11.288, "b": 7.788, "c": 6.839}, "sites": [["Rb", "8d", 0.1691, 0.0034, 0.0394], ["Pu", "4c", 0.0013, 0.25, 0.5538], ["F", "4c", 0.0128, 0.25, 0.8923], ["F", "4c", 0.1716, 0.25, 0.3721], ["F", "4c", 0.3083, 0.25, 0.8446], ["F", "8d", 0.0746, 0.5297, 0.6499]], "relaxed_in": "r²SCAN+U (U = 1 eV on Pu)", "starting_structure": "a calculated one from the Alexandria database"}, "values": {"mean_charges_e": {"Rb": 0.9, "Pu": 2.3, "F": -0.82}, "mean_basin_volumes_Å3": {"Rb": 24.7, "Pu": 18.5, "F": 16.4}}, "ground_state": {"method": "r²SCAN+U", "program": "our DFT code", "energy_above_hull_meV_per_atom": 0, "magnetic_order": "antiferromagnetic"}, "notes_on_the_results": {"notes": ["The remaining notes are on the crystal's structure and ground state.", "The ground state's moments on plutonium are the spins alone, without the orbital moments that spin–orbit coupling brings. The real moments on plutonium, and their order, may be quite different, or they may vanish.", "The ground state's band edges weren't searched for again with spin–orbit coupling, so its gap with that may be too wide."]}, "run_times": {"this_property": ["Our DFT code, r²SCAN+U single point with Bader charges (32 atoms, 72 k-points, spin-polarised): 58 s on 16 vCPUs (AMD EPYC)."]}}